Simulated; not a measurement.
{"formula": "Pd12In3Ga", "space_group": "P4/mmm", "property": "electric field gradients and quadrupole couplings", "method": {"name": "r²SCAN", "program": "our DFT code", "known_error": "In our tests on 74 crystals, 83 quadrupole couplings of various elements lay typically 10% from the measured ones, and within 25% four times in five, though small ones can be far off."}, "notes": ["The gradients are for atoms at rest. Vzz is the tensor's principal value of largest size. A coupling is the size of eQVzz/h, for the isotope's tabulated quadrupole moment Q (Stone, IAEA, INDC(NDS)-0833, 2021). A site's number counts its element's sites in the structure's order.", "Spin–orbit coupling is left out, which can move the gradients at and beside In. In our tests it moved some heavy elements' by next to nothing, and Bi's in Bi₂Se₃ by over half."], "caution": "Some of these results are doubtful; see the notes after them.", "structure": {"cell": {"a": 3.99, "c": 15.735}, "sites": [["Pd", "1a", 0, 0, 0], ["Pd", "1b", 0, 0, 0.5], ["Pd", "2g", 0, 0, 0.2553], ["Pd", "4i", 0, 0.5, 0.1276], ["Pd", "4i", 0, 0.5, 0.383], ["In", "1c", 0.5, 0.5, 0], ["In", "2h", 0.5, 0.5, 0.2549], ["Ga", "1d", 0.5, 0.5, 0.5]], "relaxed_in": "r²SCAN", "starting_structure": "a calculated one from the Alexandria database"}, "values": {"sites": {"Pd1": {"Vzz_1e21_V_per_m2": -4.69, "asymmetry": 0.0, "isotope": "105Pd", "quadrupole_coupling_size_MHz": 74.8, "highest_NQR_line_MHz": 22.4}, "Pd2": {"Vzz_1e21_V_per_m2": -2.43, "asymmetry": 0.0, "isotope": "105Pd", "quadrupole_coupling_size_MHz": 38.7, "highest_NQR_line_MHz": 11.6}, "Pd3": {"Vzz_1e21_V_per_m2": -4.53, "asymmetry": 0.0, "isotope": "105Pd", "quadrupole_coupling_size_MHz": 72.3, "highest_NQR_line_MHz": 21.7}, "Pd4": {"Vzz_1e21_V_per_m2": -4.36, "asymmetry": 0.05, "isotope": "105Pd", "quadrupole_coupling_size_MHz": 69.6, "highest_NQR_line_MHz": 20.9}, "Pd5": {"Vzz_1e21_V_per_m2": -4.87, "asymmetry": 0.32, "isotope": "105Pd", "quadrupole_coupling_size_MHz": 77.7, "highest_NQR_line_MHz": 22.9}, "In1": {"Vzz_1e21_V_per_m2": 0.15, "asymmetry": 0.0, "isotope": "115In", "quadrupole_coupling_size_MHz": 2.75, "highest_NQR_line_MHz": 0.459}, "In2": {"Vzz_1e21_V_per_m2": 0.27, "asymmetry": 0.0, "isotope": "115In", "quadrupole_coupling_size_MHz": 5.02, "highest_NQR_line_MHz": 0.837}, "Ga": {"Vzz_1e21_V_per_m2": -0.39, "asymmetry": 0.0, "Vzz_axis": "along c", "isotope": "69Ga", "quadrupole_coupling_size_MHz": 1.62, "highest_NQR_line_MHz": 0.808}}}, "ground_state": {"method": "r²SCAN", "program": "our DFT code", "energy_above_hull_meV_per_atom": 39, "magnetic_order": "none"}, "notes_on_the_results": {"notes": ["At Ga, a coarser mesh of k-points changes the gradient by 8%.", "By Löwdin's projections, Ga's p orbital along the axis of Vzz holds 0.68 electrons, and the two across it 0.69 each on average. These counts move charge from anions to cations, so they compare only between sites with like neighbours, and to about 0.03 electron. In our tests an imbalance of under 0.2 electron followed the gradient poorly.", "The gradient at Pd1, Pd2, Pd3, Pd4 and Pd5 is what is left of large parts that cancel. In our repeats of gradients over 0.3 × 10²¹ V/m² that passed our other checks, our DFT code's and VASP's sizes differed by over a quarter at 3 of 36 sites of Pd and 12 of 55 of Pt.", "At Pd1, Pd2, Pd3, Pd4, Pd5, In1 and In2, a coarser mesh of k-points may change the gradient by up to a quarter, or by 0.04 × 10²¹ V/m² where it is small."]}, "run_times": {"this_property": ["Our DFT code, r²SCAN single point with electric field gradients (16 atoms, 726 k-points): 15 s on 16 vCPUs (AMD EPYC).", "Our DFT code, r²SCAN single point with electric field gradients (16 atoms, 392 k-points): 80 s on 4 vCPUs (Intel Xeon).", "Our DFT code, r²SCAN single point (16 atoms, 864 k-points): 18 s on 16 vCPUs (AMD EPYC).", "Together these used 14 vCPU-minutes."]}}